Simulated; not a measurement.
{"formula": "C24H30F8N2O6", "space_group": "P-1", "property": "relaxed structure and formation energy", "method": {"name": "r²SCAN+rVV10", "program": "dft", "known_error": "On molecular and organic crystals with hydrogen in our tests, none with a Hubbard U, it put 14 formation energies 0.1 eV per atom below their measured enthalpies, and made volumes 5% too small, on average. Its competing phases and elements may have used any of our builds. Put on one zero, their energies agreed within 0.13 meV per atom in nine of ten, but about one magnetic run in fifty ended in another state."}, "notes": ["The hull is built from a list of measured and predicted phases of these elements, in the same method. Most of those were relaxed by a learned potential and then loosely by DFT, which in a few left the potential's cell as it was.", "The formation energy leaves out zero-point energy, which matters with so much hydrogen, and in our tests those of compounds rich in N–H bonds lay 0.06 to 0.19 eV per atom below their measured enthalpies.", "The cohesive energy is relative to free atoms, and not to free molecules.", "An organic compound can lie far above the hull and still keep, since its bonds change only over high barriers.", "The groups are judged by their atoms' distances, and leave out bonds to metals.", "A label such as C1 counts that element's sites, in the structure's order.", "The formation energy is relative to graphite, H₂ molecules, O₂ molecules, N₂ molecules and F₂ molecules.", "Our list of phases has no other structure of this formula, so none was compared.", "In a crystal of molecules, the gap in r²SCAN+rVV10 was typically 35 to 45% narrower than by G₀W₀ in our tests."], "caution": "Some of these results are doubtful; see the notes after them.", "values": {"formation_energy_eV_per_atom": -0.446, "energy_above_hull_meV_per_atom": 324, "cohesive_energy_eV_per_atom": 4.57, "band_gap_eV": 4.23, "gap_is_direct": true, "least_direct_gap_eV": 4.23, "density_g_per_cm3": 1.55, "volume_Å3_per_atom": 9.07, "magnetic_order": "none", "covalent_groups_of_non_metals_per_formula_unit": {"C12H24O6": 1, "C6H3F4N": 2}, "dimensions_of_bonding": 0, "is_polar": false, "nearest_neighbours_Å": {"H–N": 1.01, "C–H": 1.08, "C–F": 1.35, "C–N": 1.35, "C–O": 1.42}, "neighbours": {"C1, C2, C3, C6, C8 and C12": "2 H at 1.09 to 1.10 Å (108 to 109° apart), 1 O at 1.42 to 1.43 Å and 1 C at 1.50 Å (O–C–C 109°)", "C4": "1 H at 1.08 Å and 2 C at 1.38 Å (C–C–C 116°)", "C5, C7, C9 and C10": "1 F at 1.35 Å and 2 C at 1.38 to 1.40 Å", "C11": "1 N at 1.35 Å and 2 C at 1.40 Å", "H1, H2, H3, H4, H5, H6, H7, H8, H9, H10, H11, H12 and H14": "1 C at 1.08 to 1.10 Å", "H13 and H15": "1 N at 1.01 Å, facing 1 O at 2.04 to 2.14 Å (N–H···O 176°)", "O1, O2 and O3": "2 C at 1.42 to 1.43 Å (112° apart)", "N": "2 H at 1.01 Å (117° apart) and 1 C at 1.35 Å", "F1, F2, F3 and F4": "1 C at 1.35 Å"}, "lowest_mixture_of_other_formulas": [{"formula": "C", "share_of_atoms": 0.329}, {"formula": "(H3O)F", "space_group": "Pnma", "share_of_atoms": 0.286, "formation_energy_eV_per_atom": -1.363, "structure_is_from": "the Materials Project"}, {"formula": "NH4HF2", "space_group": "Pmna", "share_of_atoms": 0.229, "formation_energy_eV_per_atom": -1.183, "structure_is_from": "the Materials Project"}, {"formula": "H2O", "space_group": "R-3", "share_of_atoms": 0.086, "formation_energy_eV_per_atom": -1.067, "structure_is_from": "the Materials Project"}, {"formula": "CH4", "space_group": "I-43m", "share_of_atoms": 0.071, "formation_energy_eV_per_atom": -0.258, "structure_is_from": "the Materials Project"}], "energy_above_that_mixture_meV_per_atom": 324}, "structure": {"cell": {"a": 8.779, "b": 9.552, "c": 9.578, "alpha": 117.36, "beta": 104.53, "gamma": 102.81}, "sites": [["C", "2i", 0.0263, 0.3, 0.2829], ["C", "2i", 0.0596, 0.4796, 0.3274], ["C", "2i", 0.1454, 0.0922, 0.2076], ["C", "2i", 0.2183, 0.3545, 0.9354], ["C", "2i", 0.2387, 0.2291, 0.8011], ["C", "2i", 0.2938, 0.0588, 0.1692], ["C", "2i", 0.2823, 0.5184, 0.9699], ["C", "2i", 0.2683, 0.7594, 0.5126], ["C", "2i", 0.3177, 0.2641, 0.7064], ["C", "2i", 0.3617, 0.5557, 0.8767], ["C", "2i", 0.3837, 0.4298, 0.7409], ["C", "2i", 0.4153, 0.8768, 0.6859], ["H", "2i", -0.052, 0.5093, 0.3404], ["H", "2i", 0.0258, -0.0156, 0.104], ["H", "2i", 0.0361, 0.2955, 0.3973], ["H", "2i", 0.1042, 0.7861, 0.8162], ["H", "2i", 0.0792, 0.4913, 0.2237], ["H", "2i", 0.1538, 0.1001, 0.3274], ["H", "2i", 0.1653, 0.3273, 0.0149], ["H", "2i", 0.1678, 0.8104, 0.5096], ["H", "2i", 0.2799, 0.9295, 0.1376], ["H", "2i", 0.2967, 0.0662, 0.0586], ["H", "2i", 0.3103, 0.7532, 0.4118], ["H", "2i", 0.3765, 0.8791, 0.787], ["H", "2i", 0.461, 0.3678, 0.5443], ["H", "2i", 0.4587, 1.0068, 0.7133], ["H", "2i", 0.4928, 0.5804, 0.6672], ["O", "2i", 0.1488, 0.2478, 0.2237], ["O", "2i", 0.2065, 0.5943, 0.4838], ["O", "2i", 0.4487, 0.1813, 0.3166], ["N", "2i", 0.4713, 0.4663, 0.656], ["F", "2i", 0.1838, 0.0672, 0.7621], ["F", "2i", 0.2694, 0.6483, 0.0999], ["F", "2i", 0.3375, 0.1372, 0.5795], ["F", "2i", 0.4239, 0.7188, 0.9189]], "relaxed_in": "r²SCAN+rVV10", "before_relaxation": {"source": "a measured one from the Crystallography Open Database", "space_group": "P-1", "cell": {"a": 8.574, "b": 9.924, "c": 10.106, "alpha": 117.41, "beta": 103.57, "gamma": 100.17}, "sites": [["C", "2i", 0.0467, 0.3688, 0.2975], ["C", "2i", 0.0972, 0.5384, 0.3432], ["C", "2i", 0.1406, 0.1457, 0.2276], ["C", "2i", 0.2096, 0.3862, 0.9384], ["C", "2i", 0.2212, 0.2614, 0.8098], ["C", "2i", 0.2794, 0.0827, 0.1876], ["C", "2i", 0.2823, 0.5367, 0.9694], ["C", "2i", 0.2903, 0.7937, 0.5375], ["C", "2i", 0.301, 0.2825, 0.715], ["C", "2i", 0.3632, 0.5606, 0.8766], ["C", "2i", 0.3759, 0.4342, 0.7449], ["C", "2i", 0.4323, 0.884, 0.694], ["H", "2i", 0.0009, 0.5766, 0.3486], ["H", "2i", 0.0326, 0.0737, 0.1415], ["H", "2i", 0.0344, 0.3619, 0.3874], ["H", "2i", 0.0623, 0.6903, 0.7899], ["H", "2i", 0.1339, 0.5485, 0.2634], ["H", "2i", 0.1348, 0.1503, 0.3242], ["H", "2i", 0.1552, 0.3698, 0.0019], ["H", "2i", 0.1994, 0.8394, 0.5453], ["H", "2i", 0.251, 0.9712, 0.1584], ["H", "2i", 0.2938, 0.0884, 0.0977], ["H", "2i", 0.3291, 0.801, 0.4576], ["H", "2i", 0.3952, 0.8723, 0.7729], ["H", "2i", 0.456, 0.376, 0.571], ["H", "2i", 0.4696, 0.9974, 0.7303], ["H", "2i", 0.498, 0.5483, 0.669], ["O", "2i", 0.1701, 0.2985, 0.25], ["O", "2i", 0.2301, 0.6312, 0.4924], ["O", "2i", 0.4324, 0.1775, 0.3238], ["N", "2i", 0.4612, 0.4565, 0.6552], ["F", "2i", 0.1544, 0.1091, 0.7733], ["F", "2i", 0.2768, 0.6666, 0.0947], ["F", "2i", 0.3093, 0.1543, 0.59], ["F", "2i", 0.4346, 0.7123, 0.9143]]}}, "measured": ["Measured at 299 K: a = 8.574 Å, b = 9.924 Å, c = 10.106 Å, α = 117.41°, β = 103.57° and γ = 100.17° (Vaganova et al., CrystEngComm, 2018; COD 7229857). The relaxed volume is 9.3% smaller. In the measured cell, the relaxed fractional coordinates put the farthest atom 0.84 Å from its measured place."], "notes_on_the_results": {"notes": ["DFT reaches this structure both by itself and after a learned potential has taken the relaxation's first steps. No distortion of lower symmetry was looked for, except any that an order of spins or orbitals brings, so the crystal may be unstable against one.", "The crystal's relaxation moved far from the starting structure.", "Its volume ends 9% smaller than in the measured structure from which it began. The calculation leaves out thermal and zero-point expansion.", "The strongest bonds, judged by their lengths, form separate C₁₂H₂₄O₆ and C₆H₃NF₄ groups, and the shortest contact between those is H–O at 2.04 Å. Between atoms other than H it is C–F at 3.02 Å.", "No moments survive from a start with parallel spins.", "The band gap is direct, at a point near k = (0.12, 0.11, −0.18). The valence bands are as high at the zone-boundary point k = (0.5, 0, −0.5), to within 0.01 eV. Here k is in the reciprocal axes of the conventional cell."]}, "run_times": {"relaxation_and_ground_state": ["The learned potential PET-MAD, first guess at the structure, which DFT may not use (70 atoms): 44 s on 4 vCPUs (AMD EPYC).", "r²SCAN+rVV10 single point, 2 runs (70 atoms, 18 k-points, spin-polarised): 11 to 15 s each on 16 vCPUs (AMD EPYC).", "r²SCAN+rVV10 relaxation, 5 runs (70 atoms): from 6 s (12 k-points, 2 steps) to 90 s (18 k-points, 15 steps) on 16 vCPUs, summing to 2.7 min.", "r²SCAN+rVV10 single point with band energies, 4 runs (70 atoms, 3×3×3 k-mesh): from 10 s (bands at 15 k-points) to 48 s (bands at 47 k-points) on 16 vCPUs, summing to 1.8 min.", "Together these used 82 vCPU-minutes."]}}